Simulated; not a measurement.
{"formula": "NaAgPuS3", "space_group": "P2_1/m", "property": "band gap", "method": {"name": "HSE06, without phonons or spin–orbit coupling", "program": "dft", "known_error": "We have no test on such magnets, and in our tests on four magnetic dioxides of actinides HSE06 missed the measured gap by 0.3 eV on average."}, "notes": ["The least direct gap is taken within one spin.", "HSE06's band edges were sought on its k-mesh, at points where the ground state's bands lie at or near their edges, and where its own levels pointed to a narrower gap. So a place that symmetry doesn't fix is usually taken from those bands, and is only rough.", "Spin–orbit coupling, which is left out, splits a partly filled f shell, and may change this gap markedly.", "Coordinates of k are in the reciprocal axes of the conventional cell.", "The remaining notes are on the crystal's structure and ground state.", "A partly filled 5f shell has several states in r²SCAN, and a calculation can end in one that is up to 0.1 eV per atom above the lowest, with another gap and another ranking of the magnetic orders.", "r²SCAN puts the filled 5f levels of plutonium too high and the empty ones too low, so the real gap may be much wider than r²SCAN's.", "r²SCAN can choose the wrong magnetic order, or give one to a crystal that really has none."], "caution": "The crystal's structure or ground state is in some doubt; see the notes after the results.", "values": {"band_gap_eV": 1.14, "gap_type": "indirect", "valence_top_at": "zone-boundary point k = (0.5, 0, −0.5)", "conduction_bottom_at": "near k = (0, 0.4, 0)", "least_direct_gap_eV": 1.24, "least_direct_gap_at": "zone-boundary point k = (0.5, 0, −0.5)", "band_gap_with_spin_orbit_eV": null}, "structure": {"cell": {"a": 7.122, "b": 4.09, "c": 9.969, "beta": 101.52}, "sites": [["Na", "2e", 0.1305, 0.25, 0.1666], ["Ag", "2e", 0.8514, 0.25, 0.4414], ["Pu", "2e", 0.3703, 0.25, 0.8237], ["S", "2e", 0.0147, 0.25, 0.6895], ["S", "2e", 0.5147, 0.25, 0.3125], ["S", "2e", 0.721, 0.25, 0.0093]], "relaxed_in": "r²SCAN", "starting_structure": "a calculated one from the Alexandria database"}, "ground_state": {"method": "r²SCAN", "program": "dft", "energy_above_hull_meV_per_atom": 21, "band_gap_eV": 0.35, "band_gap_with_spin_orbit_eV": 0.32, "magnetic_order": "ferromagnetic", "kind_of_order_is_decided_in_this_method": false}, "notes_on_the_results": {"notes": ["Both edges belong to the majority spin.", "HSE06 with spin–orbit coupling isn't set up here for magnets. The change that the coupling makes in r²SCAN would leave a gap of 1.11 eV, but what it does to this partly filled shell there needn't hold in HSE06.", "The remaining notes are on the crystal's structure and ground state.", "The ground state's moments on plutonium are the spins alone, without the orbital moments that spin–orbit coupling brings. The real moments on plutonium, and their order, may be quite different, or they may vanish.", "The magnetic order is undecided, since the lowest states are too close to rank with confidence.", "The gap depends on the order: in r²SCAN and on the same k-points, another state, with opposed spins and no net moment, has a gap that is 0.07 eV wider."]}, "run_times": {"this_property": ["HSE06 single point with band energies (12 atoms, 30 k-points, bands at 10 k-points, spin-polarised): 10 min on 16 vCPUs (Intel Xeon).", "PBEsol+U single point, 2 runs (12 atoms, 12 k-points, spin-polarised): 21 s to 3.3 min each on 4 vCPUs (Intel Xeon).", "PBEsol+U search for the lowest filling of the orbitals (12 atoms, 12 k-points, spin-polarised, light settings): 6.1 min on 4 vCPUs (Intel Xeon).", "HSE06 single point with band energies, with its SCF unconverged, 2 runs (12 atoms, 30 k-points, bands at 10 k-points, spin-polarised): 2.1 to 2.6 min each on 16 vCPUs (Intel Xeon).", "Together these used 4.6 vCPU-hours."]}}